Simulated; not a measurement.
{"material": "Al0.83Sc0.17N with compensating vacancies on 2.08% of the cation sites and compensating vacancies on 2.08% of the N sites, stress-free", "series": ["Wurtzites with 1 anion vacancy and 1 cation vacancy, in a cell of 48 formula units, stress-free: the host changes", "Al0.83Sc0.17N with n anion vacancies and n cation vacancies, in a cell of 48 formula units, stress-free: the number n changes"], "method": "Plane-wave PAW DFT in our DFT code, with static nuclei, in a neutral periodic cell of 48 formula units, Al39Sc8N47. Structures were searched with the learned potential PET-MAD, which also proposed the steps, and relaxed on r²SCAN+rVV10's forces at the k-point (¼, ¼, ¼). Values in r²SCAN, PBEsol and LDA are each relaxed again in that functional, on its own lattice, and HSE06's are single points on the r²SCAN+rVV10 structures. Energies, gaps and charges are taken on four k-points that include Γ, after a search for lower electronic states, which also tries spin in the main method, and in the others if the gap is narrow. A gap is between the last filled and the first empty level there, a defect's included. The smooth cutoff is centred at 570 eV, or 510 eV in HSE06. The cell's size and c/a are free, and it keeps its hexagonal shape. The cations are in one fixed quasi-random arrangement. Coordinations are Hoppe's effective ones, with their weighted bond lengths. The dopants' and vacancies' sites aren't searched again in the reversed state, so it can differ in energy. Uniform reversal is a climbing elastic band on which the columns of atoms along c are held in step. The atoms are otherwise free. A barrier is its top over the starting state. That top wasn't tested for a second unstable direction, so a lower way may lie beside it. The polarisation is half the charge that a reversal moves along c, by Berry phases. Those phases, and the images' and the reversed state's energies, are at (¼, ¼, ¼). The steepest slope is the field along c at which the band's own path would run downhill throughout. Nothing is relaxed in a field, so it only estimates the intrinsic coercive field. Real films switch by nuclei and moving walls, at lower fields. The free path holds no atoms, and its barrier depends on the cell's size. It was searched with PET-MAD, on which its way between the saddles rests. The other methods have only the saddle that is highest in the main one.", "known_errors": ["The checks against measurements give mean differences, for r²SCAN+rVV10 unless another method is named. Our marks were set beforehand. A value's is in brackets, and changes between compositions or stresses have to be within 50% of their size, with 80% going the right way.", "The polarisation, against the remanent one of AlScN, AlBN, AlYN, AlGdN, GaScN and ZnMgO films: 7% off on 15 values (mark 10%); the changes are 37% off; 6 of 6 go the right way. This met our marks.", "The steepest slope of a uniform reversal's energy against its polarisation, in stress-free cells, against alloy films' coercive fields: 4.0 times as large on 9 values (mark 50%). This missed our marks. In clamped AlScN it's 6 times. Films switch by nuclei and moving walls.", "That slope's relative changes, against those of coercive fields: the changes are 39% off; 12 of 14 go the right way. This met our marks.", "Barriers have no measured values. Other dopants weren't checked, nor the effects of vacancies.", "VASP's r²SCAN+rVV10 differs by 1% on 6 barriers (of 228 meV per formula unit on average).", "In undoped crystals, on 24 barriers (of 409 meV per formula unit on average), the differences from the RPA are 3% for r²SCAN+rVV10, 4% for r²SCAN, 8% for PBEsol, 4% for LDA and 2% for HSE06.", "The free path is searched twice, the second time harder, and the lower sound one is kept. ", "Our DFT code warns that the Berry phases' mesh is coarse, but 2×2×4 k-points changed 7 polarisations by 0.2% at most.", "Another quasi-random arrangement of the dopants changed 12 uniform barriers by 4% on average, and 19 meV per formula unit at most."], "starting_state": {"r²SCAN+rVV10": {"a_A": 3.185, "c_A": 4.995, "c_over_a": 1.568, "mean_u": 0.3944, "least_and_most_buckling_of_a_column_A": [0.02, 0.69], "volume_per_cation_site_A3": 21.95, "by_element": {"Al": {"coordination": 3.9, "bond_A": 1.892, "bader_charge_e": 2.49}, "Sc": {"coordination": 3.9, "bond_A": 2.072, "bader_charge_e": 1.89}, "N": {"coordination": 3.8, "bond_A": 1.911, "bader_charge_e": -2.39}}}, "gap_eV": {"r²SCAN+rVV10": 1.34, "HSE06": 2.06}}, "uniform_reversal": {"by the layered hexagonal structure": {"motion": "Each buckled layer flattens, and buckles the other way.", "barrier_meV_per_formula_unit": {"r²SCAN+rVV10": 117.0, "r²SCAN": 126.5, "PBEsol": 87.3, "LDA": 82.2, "HSE06": 116.4}, "polarisation_uC_per_cm2": {"r²SCAN+rVV10": 115.1, "r²SCAN": 115.3, "PBEsol": 114.0, "LDA": 115.3}, "steepest_slope_as_a_field_there_and_back_MV_per_cm": {"r²SCAN+rVV10": [15.9, 18.1], "r²SCAN": [17.3, 19.5], "PBEsol": [12.4, 14.5], "LDA": [12.2, 14.3]}, "reversed_state's_energy_meV_per_formula_unit": {"r²SCAN+rVV10": 2.7, "r²SCAN": 2.5, "PBEsol": 2.0, "LDA": 2.3}, "r²SCAN+rVV10": {"anions'_mean_travel_against_the_cations_A": 1.076, "effective_charge_of_an_anion_over_that_travel_e": -2.99, "images": {"charge_switched_uC_per_cm2": [0.0, 6.7, 16.4, 30.8, 51.3, 78.7, 108.7, 144.1, 174.4, 197.1, 212.9, 223.4, 230.2], "energy_meV_per_formula_unit": [0.0, 7.4, 27.9, 57.9, 89.9, 110.6, 113.2, 116.6, 103.9, 72.3, 36.8, 11.4, 2.7], "largest_force_left_eV_per_A": 0.06}}, "top": {"r²SCAN+rVV10": {"a_A": 3.333, "c_A": 4.318, "c_over_a": 1.295, "mean_u": 0.5249, "least_and_most_buckling_of_a_column_A": [-0.13, 0.0], "volume_per_cation_site_A3": 20.77, "by_element": {"Al": {"coordination": 4.2, "bond_A": 1.932, "bader_charge_e": 2.51}, "Sc": {"coordination": 4.6, "bond_A": 2.092, "bader_charge_e": 1.87}, "N": {"coordination": 4.2, "bond_A": 1.952, "bader_charge_e": -2.4}}}, "gap_eV": {"r²SCAN+rVV10": 1.54, "HSE06": 2.24}}}}, "lowest_free_path_found": {"search": "PET-MAD relaxed 10 paths, towards 1 reversed state. The one that was kept, by its r²SCAN+rVV10 top, began as the route by the layered hexagonal structure, taken by single columns. It has 22 high summits in PET-MAD, of which r²SCAN+rVV10 refined 1.", "barrier_meV_per_formula_unit": {"r²SCAN+rVV10": 65.3, "r²SCAN": 62.5, "PBEsol": 63.2, "LDA": 65.7, "HSE06": 62.4}, "r²SCAN+rVV10": {"barrier_eV_per_cell": 3.13, "barrier_over_the_lowest_uniform_one": 0.56, "columns_at_the_top": {"under a fifth of the way": 10, "on their way": 2, "over four fifths of the way": 12}}, "top": {"r²SCAN+rVV10": {"a_A": 3.193, "c_A": 5.045, "c_over_a": 1.58, "mean_u": 0.5105, "least_and_most_buckling_of_a_column_A": [-0.68, 0.73], "volume_per_cation_site_A3": 22.28, "by_element": {"Al": {"coordination": 3.9, "bond_A": 1.888, "bader_charge_e": 2.5}, "Sc": {"coordination": 3.9, "bond_A": 2.072, "bader_charge_e": 1.89}, "N": {"coordination": 3.8, "bond_A": 1.907, "bader_charge_e": -2.39}}}, "gap_eV": {"r²SCAN+rVV10": 1.49, "HSE06": 2.22}}}, "changes": {"from": "AlN with Sc on 16.7% of the cation sites, stress-free", "the barrier to uniform reversal by the layered hexagonal structure, in meV per formula unit": {"r²SCAN+rVV10": -32.4, "r²SCAN": -32.2, "PBEsol": -28.7, "LDA": -29.5, "HSE06": -30.5, "methods_agree_on_the_sign": "yes"}, "the barrier on the lowest free path found, in meV per formula unit": {"r²SCAN+rVV10": -11.5, "r²SCAN": -11.5, "PBEsol": -10.6, "LDA": -10.7, "HSE06": -11.3, "methods_agree_on_the_sign": "yes"}, "the polarisation that reverses by the layered hexagonal structure, in μC/cm²": {"r²SCAN+rVV10": -8.3, "r²SCAN": -8.2, "PBEsol": -8.3, "LDA": -8.5, "methods_agree_on_the_sign": "yes"}}, "r²SCAN+rVV10_structure_at_the_top_by_the_layered_hexagonal_structure": {"cell_A": [[10.0, 0.0, 0.0], [0.0, 11.547, 0.0], [0.0, 0.0, 8.635]], "fractional_positions": {"Al": "0.9963 0.0018 0.9651; 0.1619 0.2508 0.9642; 0.0005 0.1640 0.2153; 0.1635 0.4107 0.2126; 0.9987 0.0013 0.4663; 0.1631 0.2482 0.4684; 0.9988 0.1659 0.7171; 0.1578 0.4104 0.7183; 0.9999 0.5016 0.9630; 0.1573 0.7517 0.9612; 0.0041 0.6708 0.2173; 0.1701 0.9240 0.1865; 0.9994 0.5021 0.4685; 0.1596 0.7598 0.4690; 0.9990 0.6665 0.7144; 0.1674 0.9226 0.7448; 0.5019 0.2507 0.9694; 0.3307 0.1644 0.1882; 0.4996 0.4098 0.2134; 0.4978 0.2458 0.4634; 0.3333 0.1614 0.7466; 0.3277 0.4917 0.9638; 0.5028 0.7289 0.9737; 0.4940 0.9279 0.2515; 0.5049 0.7526 0.4550; 0.4999 0.9221 0.6940; 0.8352 0.2502 0.9603; 0.6673 0.1673 0.2215; 0.6738 0.0010 0.4633; 0.8351 0.2471 0.4716; 0.6679 0.1648 0.7107; 0.8372 0.4179 0.7124; 0.6729 0.4986 0.9610; 0.8404 0.7517 0.9607; 0.8399 0.9191 0.2165; 0.6685 0.4992 0.4714; 0.8393 0.7549 0.4712; 0.6738 0.6739 0.7190; 0.8356 0.9198 0.7150", "Sc": "0.3192 0.0089 0.4767; 0.5048 0.4101 0.7224; 0.3255 0.6683 0.2138; 0.3298 0.4919 0.4680; 0.3329 0.6735 0.7202; 0.6586 0.0008 0.9708; 0.8368 0.4131 0.2215; 0.6751 0.6696 0.2176", "N": "0.0022 0.0019 0.2263; 0.1636 0.2466 0.2274; 0.9991 0.1645 0.4815; 0.1501 0.4094 0.4816; 0.9942 0.0040 0.7335; 0.1606 0.2473 0.7330; 0.9961 0.1675 0.9787; 0.1593 0.4161 0.9783; 0.0120 0.5086 0.2312; 0.1573 0.7620 0.2304; 0.0004 0.6669 0.4816; 0.1503 0.9165 0.4920; 0.9991 0.5018 0.7288; 0.1554 0.7544 0.7295; 0.9980 0.6647 0.9782; 0.1482 0.9103 0.9696; 0.3347 0.0028 0.2280; 0.4998 0.2448 0.2262; 0.3303 0.1830 0.4913; 0.5123 0.4087 0.4765; 0.3405 0.9960 0.7265; 0.5051 0.2355 0.7351; 0.3323 0.1877 0.9726; 0.5050 0.4191 0.9814; 0.3313 0.4855 0.2234; 0.5015 0.7728 0.1970; 0.3396 0.6814 0.4765; 0.5124 0.9118 0.4745; 0.3208 0.4930 0.7327; 0.5173 0.7697 0.7629; 0.3296 0.6610 0.9761; 0.6630 0.9994 0.2297; 0.8345 0.2375 0.2361; 0.6665 0.1639 0.4766; 0.8347 0.4169 0.4840; 0.6656 0.9994 0.7259; 0.8313 0.2504 0.7239; 0.6712 0.1737 0.9834; 0.8360 0.4153 0.9727; 0.6569 0.4957 0.2346; 0.8478 0.7578 0.2351; 0.6648 0.6716 0.4852; 0.8337 0.9196 0.4779; 0.6795 0.5097 0.7266; 0.8373 0.7548 0.7257; 0.6768 0.6629 0.9746; 0.8342 0.9143 0.9815"}}, "run_times": ["one route's r²SCAN+rVV10 relaxations and elastic bands in our DFT code, with starts and steps from PET-MAD (94 atoms): 959 s on 8 vCPUs (Intel Xeon).", "a search for paths with PET-MAD, and its r²SCAN+rVV10 saddles in our DFT code, 2 runs (94 atoms): 4,131 to 7,700 s each on 16 vCPUs (Intel Xeon).", "r²SCAN+rVV10 single points in our DFT code, with a search for lower electronic states and Bader charges (94 atoms): 588 s on 8 vCPUs (AMD EPYC).", "the phases, bands and saddle relaxed again in r²SCAN, in our DFT code, with steps from PET-MAD (94 atoms): 720 s on 8 vCPUs (Intel Xeon).", "r²SCAN single points in our DFT code, with a search for lower electronic states (94 atoms): 388 s on 8 vCPUs (Intel Xeon).", "the phases, bands and saddle relaxed again in PBEsol, in our DFT code, with steps from PET-MAD (94 atoms): 855 s on 8 vCPUs (Intel Xeon).", "PBEsol single points in our DFT code, with a search for lower electronic states (94 atoms): 330 s on 8 vCPUs (Intel Xeon).", "the phases, bands and saddle relaxed again in LDA, in our DFT code, with steps from PET-MAD (94 atoms): 263 s on 8 vCPUs (AMD EPYC).", "LDA single points in our DFT code, with a search for lower electronic states (94 atoms): 160 s on 8 vCPUs (Intel Xeon).", "HSE06 single points in our DFT code, with a search for lower electronic states (94 atoms): 2,546 s on 16 vCPUs (AMD EPYC).", "r²SCAN+rVV10 single points in our DFT code, with a search for lower electronic states and Berry phases (94 atoms): 740 s on 8 vCPUs (Intel Xeon).", "r²SCAN single points in our DFT code, with a search for lower electronic states and Berry phases (94 atoms): 639 s on 8 vCPUs (Intel Xeon).", "PBEsol single points in our DFT code, with a search for lower electronic states and Berry phases (94 atoms): 217 s on 8 vCPUs (Intel Xeon).", "LDA single points in our DFT code, with a search for lower electronic states and Berry phases (94 atoms): 80 s on 8 vCPUs (AMD EPYC)."]}